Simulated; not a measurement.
{"what": "The least recoil energy that knocks RuO off a surface, as in sputtering and in the ion step of plasma atomic layer etching", "surface": "bare Ru(0001), then modified (added O: 1 in the cell, or 1.3 per nm²)", "kick": "It's given to the group RuO, led by its Ru, with ligands that it shared with its neighbours, along the outward normal. All its atoms get the same velocity, whereas a real collision usually hits one. Of a recoil of the Ru alone, only 86% would be the motion of the group as a whole, so its threshold could be quite different.", "series": "Other records change the material, its ending, the modifier, its coverage, the kicked atoms or the angle.", "method": "Born–Oppenheimer molecular dynamics in plane-wave PAW DFT, with r²SCAN in VASP, a cutoff of 400 eV and no dipole correction. It has a shifted 2×2 mesh, Gaussian smearing of 0.2 eV, whose free energy it follows, and the PAW files O and Ru.", "search": "The kicked atoms are given one common velocity, and the rest start still, at 0 K. Velocity Verlet moves them on VASP's forces, with no thermostat and a time step that keeps each move under about 0.1 Å. As bonds stretch, the electrons are solved again from spin-polarised starts, and a lower state is taken. A trial near the threshold then goes back to about where that state became the lower. The energy that it still gains is added to the outward motion of the kicked atoms and their ligands. A trial ends once the leading atom has turned back, or has come clear, with whatever it carries, by 2.5 Å more than the covalent radii's sum and at least 4 Å, or by 0.8 Å less once it's over the whole slab and pulled by under 0.2 eV/Å. One that does neither in 1.6 ps or 700 steps, or that nears the slab's next image, counts as not leaving. One that is clear counts as leaving if it has energy to spare. That is its kinetic energy along the normal, less the binding that remains and the numerical drift of the total energy, of which a hot molecule, or one with atoms that weren't kicked, is charged only its rise's share. The binding comes from the slab and the fragment calculated apart, each neutral and as it stands. Kicks are tried until one that takes it off and one that doesn't lie within 6%. That assumes that a stronger kick never does less, which can fail where the atom runs into others or can take them with it. Where that seemed likely, a weaker kick was tried too.", "limits": "This is one site and one direction, and counts only the first flight. What leaves is taken to be neutral, and the electrons stay in their lowest state that was found. Their total spin is free to change, which a real flight may be too quick for, and would then cost more. There are no vibrations, which would spread the threshold, and no spin–orbit coupling, which would lower it for a heavy open-shell atom. It isn't the ion energy at which sputtering begins, since an ion passes on only part of its energy, and that has to be turned outwards.", "check_against_measurements": "Three thresholds in r²SCAN were checked against electron-beam damage. A threshold's largest part is the energy to free an atom, which was checked by 24 elements' cohesive energies, without zero-point or spin–orbit terms. In r²SCAN those are a mean of 0.36 eV (6%) off, and the differences between elements 0.51 eV (25%), of which 94% have the right sign. The three thresholds meet the marks that were set beforehand, but those differences miss theirs, of 20%, so a comparison between elemental solids is rough. Ru's own cohesive energy is 6.36 eV, 5.7% under the measured one (Kittel, 2005). Its bonds to other elements weren't checked.", "slab": "Ru₆₀O, over 76 Å². The slab was cut from the bulk crystal, with 5 atomic layers. The lowest 2 are held at the bulk's places. The modified layer is the lowest, in r²SCAN+rVV10 in our DFT code, of those that learned potentials proposed after 7,012 trial structures. A plasma leaves a layer that is less ordered, and often thicker. Its lattice is r²SCAN+rVV10's, from our DFT code. Its free atoms were relaxed in r²SCAN in VASP, to a largest force of 0.03 eV/Å.", "threshold_in_r²SCAN": {"eV": 9.8, "between_eV": [9.763, 10.3], "found": "where the spare energy vanishes, by interpolation", "the_Ru_leaves_just_above_it_as": "Ru"}, "the_kicked_atoms": {"about": "In r²SCAN, before the kick. Bonds are judged by distance, up to 1.25 times the covalent radii's sum, but none is counted between a compound's cations, and only one for an H on a non-metal. Bader's charges scatter by about 0.1 e between like atoms.", "kicked_mass_Da": 117.1, "depth_of_the_Ru_under_the_highest_atom_Å": 1.09, "bonds_to_the_rest_Å": {"Ru–Ru": [2.57, 2.57, 2.59, 2.59, 2.75, 2.75, 2.76, 2.89, 2.89], "O–Ru": [1.99, 1.99]}, "bonds_within_the_group_Å": {"Ru–O": [2.0]}, "Bader_charges_e": {"the_kicked_Ru": 0.21, "the_whole_group": -0.65, "mean_of_the_atoms_that_hold_it": {"Ru": 0.05}}}, "frozen_removal_energy": {"about": "The energy to take the kicked atoms far away with every atom frozen, theirs and the slab's, as single points on the r²SCAN structure. The slab and the free atoms are each neutral, and each the lowest that a few starting spins led to. The other methods start from r²SCAN's electronic states, and only rVV10 has long-range dispersion. Nothing relaxes, so it's more than a desorption energy.", "eV": {"r²SCAN": 9.95, "r²SCAN+rVV10": 10.46, "PBEsol": 11.29, "RPBE": 8.58}, "the_methods": "agree that it costs energy", "spread_eV": 2.7, "spread_%_of_r²SCAN's": 27.1, "moments_in_r²SCAN_μB": {"free RuO": 4, "the slab that is left": 0.0}}, "trials_in_r²SCAN": [{"kick_eV": 9.019, "outcome": "the Ru turned back", "after_fs": 281, "steps_calculated": 98, "highest_rise_of_the_group's_centre_Å": 3.14, "gained_by_changes_of_spin_state_eV": 0.02, "drift_of_the_total_energy_%_of_the_kick": 0.1}, {"kick_eV": 9.763, "outcome": "Ru comes clear, but would fall back", "kicked_atoms_that_the_Ru_left_behind": ["O"], "after_fs": 272, "steps_calculated": 95, "highest_rise_of_the_group's_centre_Å": 4.06, "kinetic_energy_along_the_normal_eV": 0.24, "binding_that_remains_eV": 0.17, "spare_eV": -0.04, "gained_by_changes_of_spin_state_eV": 0.02, "drift_of_the_total_energy_%_of_the_kick": 1.1}, {"kick_eV": 10.3, "outcome": "Ru leaves", "kicked_atoms_that_the_Ru_left_behind": ["O"], "after_fs": 195, "steps_calculated": 70, "highest_rise_of_the_group's_centre_Å": 3.79, "kinetic_energy_along_the_normal_eV": 0.75, "binding_that_remains_eV": 0.2, "spare_eV": 0.54, "gained_by_changes_of_spin_state_eV": 0.02, "drift_of_the_total_energy_%_of_the_kick": 0.1}, {"kick_eV": 11.77, "outcome": "Ru leaves", "kicked_atoms_that_the_Ru_left_behind": ["O"], "after_fs": 152, "steps_calculated": 58, "highest_rise_of_the_group's_centre_Å": 3.84, "kinetic_energy_along_the_normal_eV": 1.93, "binding_that_remains_eV": 0.17, "spare_eV": 1.77, "gained_by_changes_of_spin_state_eV": 0.02, "drift_of_the_total_energy_%_of_the_kick": 0.0}, {"kick_eV": 14.23, "outcome": "Ru leaves", "kicked_atoms_that_the_Ru_left_behind": ["O"], "after_fs": 129, "steps_calculated": 54, "highest_rise_of_the_group's_centre_Å": 3.91, "kinetic_energy_along_the_normal_eV": 3.42, "binding_that_remains_eV": 0.16, "spare_eV": 3.23, "gained_by_changes_of_spin_state_eV": 0.08, "drift_of_the_total_energy_%_of_the_kick": 0.2}], "the_slowest_flight_that_left": {"about": "In r²SCAN, after the kick of 10.3 eV. The rise, the kinetic energy and the pull are along the normal, for the centre of mass of the kicked atoms with any ligands that hung on them, less any that have broken away. Their moment is that within the PAW spheres, which hold only part of it.", "columns": ["fs", "rise_Å", "kinetic_energy_eV", "the_cell's_potential_energy_eV", "pull_back_eV_per_Å", "moment_μB"], "rows": [[14.13, 0.56, 8.5, 1.67, 4.83, 0.0], [28.37, 1.06, 6.29, 3.31, 4.08, 2.02], [44.06, 1.52, 4.48, 4.39, 4.0, 2.71], [64.56, 2.01, 2.59, 5.56, 2.2, 3.0], [88.56, 2.52, 2.99, 7.03, 1.33, 3.02], [115.56, 3.02, 1.18, 8.3, 4.05, 3.39], [167.72, 3.5, 0.7, 8.63, -0.86, 3.32]], "hardest_pull_eV_per_Å": 4.91, "at_a_rise_of_Å": 0.65, "as_Ru_comes_clear": {"angle_from_the_normal_deg": 17, "kinetic_energy_of_its_sideways_motion_eV": 0.07, "kinetic_energy_of_the_slab_eV": 0.47, "largest_move_of_an_atom_of_the_slab_Å": 0.61}}, "tests_of_the_method": {"The frozen removal energy in r²SCAN on a shifted 4×4 mesh": {"eV": 10.0, "difference_eV": 0.05, "difference_%": 0.5}}, "structure": {"about": "In Å, with atoms counted from 0.", "cell": [[9.343, 0.0, 0.0], [-4.671, 8.091, 0.0], [0.0, 0.0, 23.6]], "symbols": ["Ru", "Ru", "Ru", "Ru", "Ru", "Ru", "Ru", "Ru", "Ru", "Ru", "Ru", "Ru", "Ru", "Ru", "Ru", "Ru", "Ru", "Ru", "Ru", "Ru", "Ru", "Ru", "Ru", "Ru", "Ru", "Ru", "Ru", "Ru", "Ru", "Ru", "Ru", "Ru", "Ru", "Ru", "Ru", "Ru", "Ru", "Ru", "Ru", "Ru", "Ru", "Ru", "Ru", "Ru", "Ru", "Ru", "Ru", "Ru", "Ru", "Ru", "Ru", "Ru", "Ru", "Ru", "Ru", "Ru", "Ru", "Ru", "Ru", "Ru", "O"], "positions": [[-1.557, 5.394, 2.0], [3.114, 0.0, 2.0], [0.779, 1.348, 2.0], [0.779, 4.045, 2.0], [0.779, 6.742, 2.0], [3.114, 2.697, 2.0], [3.114, 5.394, 2.0], [7.786, 0.0, 2.0], [5.45, 1.348, 2.0], [5.45, 4.045, 2.0], [-3.893, 6.742, 2.0], [-1.557, 2.697, 2.0], [-0.779, 4.045, 4.126], [-0.779, 6.742, 4.126], [1.557, 0.0, 4.126], [1.557, 2.697, 4.126], [1.557, 5.394, 4.126], [3.893, 1.348, 4.126], [3.893, 4.045, 4.126], [3.893, 6.742, 4.126], [6.228, 0.0, 4.126], [6.228, 2.697, 4.126], [-3.114, 5.394, 4.126], [-0.779, 1.348, 4.126], [-1.557, 5.391, 6.253], [3.112, -0.004, 6.249], [0.773, 1.34, 6.241], [0.775, 4.033, 6.256], [0.774, 6.733, 6.241], [3.112, 2.69, 6.25], [3.114, 5.385, 6.259], [7.777, -0.009, 6.256], [5.445, 1.343, 6.25], [5.448, 4.042, 6.245], [-3.896, 6.741, 6.253], [-1.565, 2.692, 6.259], [-0.777, 4.054, 8.401], [-0.788, 6.757, 8.414], [1.574, -0.001, 8.415], [1.572, 2.705, 8.416], [1.564, 5.393, 8.396], [3.896, 1.353, 8.347], [3.885, 4.038, 8.415], [3.9, 6.748, 8.402], [6.228, 0.016, 8.416], [6.226, 2.687, 8.415], [-3.108, 5.405, 8.395], [-0.782, 1.354, 8.396], [-1.583, 5.425, 10.469], [3.056, -0.101, 10.535], [0.707, 1.334, 10.439], [0.816, 4.046, 10.466], [0.802, 6.673, 10.439], [3.06, 2.788, 10.527], [3.095, 5.361, 10.463], [7.767, 0.033, 10.466], [5.555, 1.347, 10.527], [5.488, 4.111, 10.445], [-3.853, 6.735, 10.469], [-1.577, 2.664, 10.463], [3.897, 1.356, 11.625]], "held_atoms": [0, 1, 2, 3, 4, 5, 6, 7, 8, 9, 10, 11, 12, 13, 14, 15, 16, 17, 18, 19, 20, 21, 22, 23], "kicked_atoms": [49, 60], "direction_of_the_kick": [0, 0, 1], "moves_of_over_0.2_Å_by_the_end_of_the_trial_at_10.3_eV": {"Ru 49": [0.16, 0.27, 4.46], "O 60": [-0.21, -0.36, -0.44]}}, "run_times": ["r²SCAN relaxation in VASP (61 atoms): 977 s on 32 vCPUs (AMD EPYC).", "single point in VASP (r²SCAN), 8 runs (59 to 61 atoms): 254 to 998 s each on 32 vCPUs (AMD EPYC, Intel Xeon).", "single points of a free atom or molecule in VASP, in several spin states (r²SCAN), 2 runs (1 to 2 atoms): 166 to 631 s each on 16 vCPUs (AMD EPYC).", "a leg of a r²SCAN trajectory in VASP, 21 runs (61 atoms): 2,094 to 12,061 s each on 32 vCPUs (AMD EPYC, Intel Xeon).", "single points in VASP (r²SCAN, r²SCAN+rVV10, PBEsol, RPBE), 2 runs (59 to 61 atoms): 315 to 483 s each on 32 vCPUs (AMD EPYC).", "single points of a free atom or molecule in VASP, in several spin states (r²SCAN, r²SCAN+rVV10, PBEsol, RPBE) (2 atoms): 278 s on 16 vCPUs (AMD EPYC).", "r²SCAN single point in VASP, with Bader's charges by critic2 (61 atoms): 266 s on 32 vCPUs (AMD EPYC)."]}